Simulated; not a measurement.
{"formula": "ZnNi2O4", "space_group": "I4_1/amd", "property": "electric field gradients and quadrupole couplings", "method": {"name": "r²SCAN+U (U = 2.4 eV on Ni)", "program": "our DFT code", "known_error": "In our tests on 74 crystals, none a known magnet or with a U, 83 quadrupole couplings lay typically 10% from the measured ones, but small ones can be far off, and in four salts with nearly degenerate d orbitals Fe's Mössbauer splittings were mostly 1.6 to 3 times too large."}, "notes": ["The gradients are for atoms at rest. Vzz is the tensor's principal value of largest size. A coupling is the size of eQVzz/h, for the isotope's tabulated quadrupole moment Q (Stone, IAEA, INDC(NDS)-0833, 2021).", "The gradient at Ni is less sure than the known error says. In our repeats of gradients over 0.3 × 10²¹ V/m² that passed our other checks, our DFT code's and VASP's sizes differed by over a quarter at 17 of 48 sites of Ni and 12 of 44 of Ir, against 4% of all others.", "The gradients are those of the magnetic state, whose order, uneven filling of the orbitals or slight distortion can give a site a gradient or an asymmetry that the structure's symmetry forbids. Where it makes a site's atoms differ, the largest is given. An NQR line leaves out the hyperfine field of that order, which would split it.", "The remaining notes are on the crystal's structure and ground state.", "In our tests on oxides, the gap in r²SCAN with a U missed measured ones by 0.5 eV on average, and was about as often too wide as too narrow.", "r²SCAN+U can choose the wrong magnetic order, or give one to a crystal that really has none."], "caution": "The crystal's structure or ground state is in some doubt; see the notes after the results.", "structure": {"origin_choice": 2, "cell": {"a": 5.602, "c": 8.8}, "sites": [["Zn", "4a", 0, 0.75, 0.125], ["Ni", "8d", 0, 0, 0.5], ["O", "16h", 0, 0.0241, 0.2618]], "relaxed_in": "r²SCAN+U (U = 2.4 eV on Ni)", "starting_structure": "a calculated one from the Open Quantum Materials Database"}, "values": {"sites": {"Zn": {"Vzz_1e21_V_per_m2": -1.07, "asymmetry": 0.0, "Vzz_axis": "along c", "isotope": "67Zn", "quadrupole_coupling_size_MHz": 3.15, "highest_NQR_line_MHz": 0.946}, "Ni": {"Vzz_1e21_V_per_m2": -4.76, "asymmetry": 0.28, "isotope": "61Ni", "quadrupole_coupling_size_MHz": 18.6, "highest_NQR_line_MHz": 9.45}, "O": {"Vzz_1e21_V_per_m2": -4.79, "asymmetry": 0.12, "isotope": "17O", "quadrupole_coupling_size_MHz": 2.96, "highest_NQR_line_MHz": 0.886}}}, "ground_state": {"method": "r²SCAN+U", "program": "our DFT code", "energy_above_hull_meV_per_atom": 0, "magnetic_order": "ferromagnetic", "kind_of_order_is_decided_in_this_method": false}, "notes_on_the_results": {"notes": ["The remaining notes are on the crystal's structure and ground state.", "The magnetic order is undecided, since the lowest states are too close to rank with confidence.", "The electrons with a U may settle in several states, and this is the lowest that a search found in this cell."]}, "run_times": {"this_property": ["Our DFT code, r²SCAN+U single point with electric field gradients, 2 runs (14 atoms, spin-polarised): 27 s (9×9×9 k-mesh) and 37 s (1,600 k-points) on 16 vCPUs (AMD EPYC)."]}}